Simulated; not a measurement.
{"formula": "Cs3Ac3USe8", "space_group": "R-3m", "property": "orbital make-up of the electronic states", "method": {"name": "r²SCAN+rVV10, with Löwdin's projections of the states", "program": "our DFT code", "known_error": "In our tests on 61 crystals, our DFT code and VASP agreed within 0.05 eV on a centre and 1 point on a share nine times in ten, but another choice of orbitals often changes a share by 10 to 60% of itself, and typically moves a centre by 0.1 eV, or by 0.3 for an early metal's d and 0.7 for a metal's p."}, "notes": ["Our DFT code projects the states on free atoms' orbitals, made orthogonal by Löwdin's method, and our own script averages over energy, so counts and shares are approximate.", "A shell's centre is the mean energy of the middle 80% of its filled states, over all its element's atoms, and its marks are the means around their 10% and 90% points. Its count includes its share of the bonds, so a formally empty shell has one too.", "Energies are from the valence-band top, and states are counted down to −12 eV, or −17 for Cs 5p, Ac 6d, U 6d and Se 4p. A shell may have gaps between its marks, so its centre is a mean and needn't be a level. Weight in a distant band can pull a mark far out, and the centre too.", "In reality the 5f states of U are much changed by spin–orbit coupling and by correlation, which are left out, so their figures are only a rough guide.", "The shares of the highest filled and the lowest empty state are means over any states that are degenerate with them. Those within 0.3 eV can differ, since a flatter band nearby can outweigh that state.", "The rest of the states lies in shells that aren't named, such as most elements' outer s, or in no orbital, as between the atoms. Most metals' empty p shells aren't projected on, so their neighbours' counts and shares take in part of that weight.", "The empty d shell of Cs isn't projected on, so the other atoms' shares take in part of that weight.", "The d shells of Ac and U are wide enough to take in part of the neighbours' states, so their weight in the filled states can be too high.", "The f shell of Ac is empty in the free atom, so its count is mixed in from other states, and its weight in the filled states depends much on the projection.", "These states are calculated without spin–orbit coupling, which would split Cs 5p and Se 4p.", "The remaining notes are on the crystal's structure and ground state.", "A partly filled 5f shell has several states in r²SCAN, and a calculation can end in one that is up to 0.1 eV per atom above the lowest, with another gap and another ranking of the magnetic orders.", "The ground state's moments on uranium are the spins alone, without the orbital moments that spin–orbit coupling brings. The real moments on uranium, and their order, may be quite different, or they may vanish.", "r²SCAN puts the filled 5f levels of uranium too high and the empty ones too low, so the real gap may be much wider than r²SCAN's.", "r²SCAN+rVV10 can choose the wrong magnetic order, or give one to a crystal that really has none."], "structure": {"cell": {"a": 9.008, "c": 25.296}, "sites": [["Cs", "9d", 0.5, 0, 0.5], ["Ac", "9e", 0.5, 0, 0], ["U", "3a", 0, 0, 0], ["Se", "6c", 0, 0, 0.2669], ["Se", "18h", 0.1548, 0.8452, 0.0621]], "relaxed_in": "r²SCAN+rVV10", "starting_structure": "a calculated one from the Alexandria database"}, "values": {"filled_shells": {"Cs 5p": {"electrons_per_atom": 6.0, "centre_eV": -8.6, "lower_mark_eV": -8.8, "upper_mark_eV": -8.5}, "Ac 6d": {"electrons_per_atom": 1.7, "centre_eV": null, "lower_mark_eV": null, "upper_mark_eV": -1.6}, "Ac 5f": {"electrons_per_atom": 0.4, "centre_eV": -2.58, "lower_mark_eV": -10.8, "upper_mark_eV": -1.2}, "U 6d": {"electrons_per_atom": 2.3, "centre_eV": null, "lower_mark_eV": null, "upper_mark_eV": -1.9}, "U 5f": {"electrons_per_atom": 2.9, "centre_eV": -0.59, "lower_mark_eV": -1.8, "upper_mark_eV": 0.0}, "Se 4p": {"electrons_per_atom": 4.7, "centre_eV": -1.96, "lower_mark_eV": -3.0, "upper_mark_eV": -1.2}}, "shares_within_0.3_eV_of_the_valence_band_top_percent": {"U 5f": 85, "Se 4p": 11, "Ac 6d": 2, "Ac 5f": 1, "the rest": 1}, "shares_within_0.3_eV_of_the_conduction_band_bottom_percent": {"U 5f": 79, "Se 4p": 12, "Ac 6d": 4, "Ac 5f": 1, "the rest": 3}, "shares_of_the_highest_filled_state_percent": {"U 5f": 82, "Se 4p": 15, "Ac 5f": 1, "Ac 6d": 1, "the rest": 1}, "shares_of_the_lowest_empty_state_percent": {"U 5f": 81, "Se 4p": 8, "Ac 6d": 7, "Ac 5f": 1, "the rest": 2}}, "ground_state": {"method": "r²SCAN+rVV10", "program": "our DFT code", "energy_above_hull_meV_per_atom": 33, "magnetic_order": "antiferromagnetic", "kind_of_order_is_decided_in_this_method": false}, "notes_on_the_results": {"notes": ["Part of Ac 6d lies far down, among the s bands, which pull its lower mark down to −12.0 eV, and can pull its centre too, which comes out at −3.55 eV, so neither is given as a value.", "Part of U 6d lies far down, among the s bands, which pull its lower mark down to −12.0 eV, and can pull its centre too, which comes out at −3.71 eV, so neither is given as a value.", "The highest energy at which Cs 5p holds most of the states is −8.45 eV, and the next band begins 5.00 eV above that."]}, "run_times": {"this_property": ["Our DFT code, r²SCAN+rVV10 single point with density of states, with its SCF unconverged (30 atoms, 48 k-points, 196-point k-mesh for the density of states, spin-polarised): 47 min on 16 vCPUs (Intel Xeon).", "Our DFT code, r²SCAN+rVV10 single point with density of states (30 atoms, 48 k-points, 196-point k-mesh for the density of states, spin-polarised): 64 min on 32 vCPUs (Intel Xeon).", "Together these used 47 vCPU-hours."]}}